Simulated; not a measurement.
{"formula": "PbTi2O6", "space_group": "C2/m", "property": "point defect", "of": {"defect": "F on O's site", "site": ["O", "4i", 0.3484, 0, 0.8946]}, "method": {"name": "r²SCAN supercell at one k-point, searched from several starting structures in PBEsol, corrected for its size, and set against HSE06's band edges", "program": "VASP 6.6.1, with our DFT code for the band edges and the permittivity, and pydefect 0.10.1 for the correction"}, "notes": ["Charges from +1 to −1 were calculated, in a supercell of 72 atoms whose images lie 9.8 Å apart. There, at one mean-value k-point, away from Γ, VASP relaxed twelve defect structures with PBEsol, and then, with r²SCAN, the best at each charge that the defect held. A relaxation stops, often at its first step in the second functional, once it is predicted to gain under 4 meV more in the first or 8 meV in the second, and that gain is counted. One that runs out of steps may have up to 50 meV left. The size correction (after Kumagai and Oba) uses a static permittivity of 19 to 50 by axis. Of three sites it is on the one that is lowest at a charge of +1, by 0.20 and 0.33 eV in PBEsol. Its other charges were started only there, and on another site its levels may differ.", "Only the nearest neighbours are listed, so longer bonds may be left out.", "The remaining notes are on the crystal's structure and ground state.", "The gap in r²SCAN is typically 20 to 30% too narrow, by our tests."], "caution": "Some of these results are doubtful; see the notes after them.", "values": {"host_band_gap_eV": 2.22, "stable_charges": [1, 0], "transition_levels": [{"charges": "+1/0", "above_valence_band_eV": 2.21, "below_conduction_band_eV": 0.01, "kind": "shallow donor"}], "formation_energy_with_fermi_level_at_valence_band_top_eV": {"+1": -1.61, "0": 0.61}, "formation_energy_with_fermi_level_in_mid_gap_eV": -0.49, "growth_for_these_energies": {"chemical_potentials_from_elements_at_0_K_eV": {"F": -2.48, "O": -0.06}, "in_equilibrium_with": ["the phases into which the crystal would decompose, in its place", "solid PbO₂ from the Materials Project", "solid TiO₂ from the Materials Project", "solid PbTi₃O₇ from the Materials Project", "solid Pb₂Ti₄O₉F₂ from the Materials Project"]}}, "structure": {"cell": {"a": 9.827, "b": 3.657, "c": 6.711, "beta": 115.84}, "sites": [["Pb", "2a", 0, 0, 0], ["Ti", "4i", 0.177, 0, 0.6155], ["O", "4i", 0.0156, 0, 0.6932], ["O", "4i", 0.2899, 0, 0.4145], ["O", "4i", 0.3484, 0, 0.8946]], "relaxed_in": "r²SCAN", "starting_structure": "a calculated one, made by putting other elements into a structure from the Materials Project or the Crystallography Open Database and relaxing it with the learned potential PET-OMat"}, "ground_state": {"method": "r²SCAN", "program": "our DFT code", "energy_above_hull_meV_per_atom": 17, "magnetic_order": "none"}, "notes_on_the_results": {"notes": ["Aligned by the mean electrostatic potential, HSE06's valence-band top lies 0.57 eV below r²SCAN's, and its conduction-band bottom 0.27 eV above r²SCAN's, whose gap is 1.38 eV with the supercell's settings. These values leave out spin–orbit coupling, which widens the ground state's gap by 0.02 eV. Unless it is said below, a deep level stays put while those edges move, so its depth changes by that edge's shift.", "The level (+1/0) is shallow: no deeper state of its electron was found by a search that began in PBEsol, and a hydrogen-like model with a calculated band mass of 0.67 free-electron masses binds it by under 0.01 eV.", "At a charge of +1, it has 1 Ti at 2.03 Å, where O had 1 Ti at 1.90 Å and 2 Pb at 2.27 Å (of which 2 Pb are now 2.49 Å away).", "By these energies the crystal can't form from O₂ at 1000 K and 1 bar (−1.10 eV for O), so, of the growths that its competing phases allow, the one that needs the least of that gas is taken, whether or not it is the best. These energies put the crystal 17 meV per atom above its competing phases of other formulas, which is within the functional's error, so it is taken as level with them, which narrows the chemical potentials' range or fixes them.", "At a charge of −1 the extra electrons spread widely from each of the search's usual starting structures that settled in PBEsol, whose conduction band lies too low. So four distorted starting structures were relaxed again at a k-point where that band lies 0.61 eV higher. None gave a settled structure with those electrons localised in the gap. A DX centre isn't ruled out.", "With the Fermi level less than 1.61 eV above the valence-band top its energy is below zero, so it would form until it had pushed the Fermi level back."], "on_the_method": {"known_error": "Twenty donors' levels were 0.15 eV from measured ones on average, but the seven deeper than 0.1 eV were 0.4 off and the worst 1.4; formation energies were 0.5 eV off for Schottky and Frenkel pairs, nearly all in halides, and a like calculation of neutral oxygen vacancies was 0.8 eV off."}}, "run_times": {"this_property": ["Our DFT code, r²SCAN single point (9 atoms, 100 k-points): 9 s on 4 vCPUs (Intel Xeon Platinum 8488C).", "Our DFT code, HSE06 single point with band energies (9 atoms, 144 k-points, bands at 1 k-point): 53 s on 16 vCPUs (AMD EPYC).", "Our DFT code, r²SCAN single point with band energies (9 atoms, 225 k-points, bands at 4 k-points): 12 s on 4 vCPUs (AMD EPYC).", "Our DFT code, r²SCAN DFPT Γ-point phonons, permittivity and Born charges with their ground state (9 atoms, 144 k-points, further k-points of its own for the field's response): 31 s on 16 vCPUs (AMD EPYC).", "pydefect, finite-size charge corrections, 11 runs: 2 to 4 s each on 4 vCPUs (Intel Xeon), summing to 25 s.", "Its runs, timed or not, include those on the perfect crystal, and any on an element, but not those behind its hull of competing phases."]}}